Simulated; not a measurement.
{"formula": "La5Ag2Au", "space_group": "I4/mcm", "property": "electric field gradients and quadrupole couplings", "method": {"name": "r²SCAN", "program": "dft", "known_error": "In our tests on 74 crystals, none a known magnet or with a U, 83 quadrupole couplings lay typically 10% from the measured ones, but small ones can be far off, and in four salts with nearly degenerate d orbitals Fe's Mössbauer splittings were mostly 1.6 to 3 times too large."}, "notes": ["The gradients are for atoms at rest. Vzz is the tensor's principal value of largest size. A coupling is the size of eQVzz/h, for the isotope's tabulated quadrupole moment Q (Stone, IAEA, INDC(NDS)-0833, 2021). A site's number counts its element's sites in the structure's order. The gradients are calculated with harder PAW data than usual, which can change the gradients at elements other than Au by about a tenth.", "Spin–orbit coupling is left out, which can move the gradients at and beside Au. In our tests it moved some heavy elements' by next to nothing, and Bi's in Bi₂Se₃ by over half."], "caution": "Some of these results are doubtful; see the notes after them.", "values": {"sites": {"La1": {"Vzz_1e21_V_per_m2": 9.46, "asymmetry": 0.0, "isotope": "139La", "quadrupole_coupling_size_MHz": 47.1, "highest_NQR_line_MHz": 10.1}, "La2": {"Vzz_1e21_V_per_m2": 6.88, "asymmetry": 0.57, "isotope": "139La", "quadrupole_coupling_size_MHz": 34.3, "highest_NQR_line_MHz": 7.09}, "Ag": {"Vzz_1e21_V_per_m2": 11.2, "asymmetry": 0.58}}}, "structure": {"cell": {"a": 7.716, "c": 16.377}, "sites": [["La", "4c", 0, 0, 0], ["La", "16l", 0.1689, 0.6689, 0.155], ["Ag", "8h", 0.3743, 0.8743, 0], ["Au", "4a", 0, 0, 0.25]], "relaxed_in": "r²SCAN", "starting_structure": "a calculated one from the Alexandria database"}, "ground_state": {"method": "r²SCAN", "program": "dft", "energy_above_hull_meV_per_atom": 49, "magnetic_order": "ferromagnetic", "kind_of_order_is_decided_in_this_method": false}, "notes_on_the_results": {"notes": ["The run for the nuclei lost most of the crystal's weak moments, so its values aren't those of the magnetic state.", "By Löwdin's projections, Au's d orbitals hold 9.55 electrons, and dxy + dx²−y² − (dxz + dyz)/2 − dz² is −0.02, with z along the axis of Vzz. These counts move charge from anions to cations, so they compare only between sites with like neighbours, and to about 0.03 electron. A positive imbalance makes Vzz more positive, but uneven p orbitals, which aren't counted, often outweigh it.", "At La1, La2 and Ag, a coarser mesh of k-points may change the gradient by up to a quarter, or by 0.04 × 10²¹ V/m² where it is small.", "The remaining notes are on the crystal's structure and ground state.", "The magnetic order is undecided, since the lowest states are too close to rank with confidence. DFT often gives a metal weak moments that the real one lacks, so this one's may not be real."]}, "run_times": {"this_property": ["r²SCAN single point with electric field gradients, 2 runs (16 atoms, spin-polarised, 800 eV cutoff): 4.0 min (200 k-points) and 6.8 min (392 k-points) on 16 vCPUs (Intel Xeon).", "r²SCAN single point, 2 runs (16 atoms, 200 k-points, spin-polarised): 88 s to 1.8 min each on 16 vCPUs.", "Together these used 3.7 vCPU-hours."]}}